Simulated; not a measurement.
{"material": "amorphous SiO₂/largely crystalline HfO₂ with an oxide layer of 75% Sr and 25% Te", "family": "dipole layers between amorphous silica and largely crystalline hafnia", "design": {"dopant": "Te", "codopant": "Sr", "share": 75}, "added_cations_1e14_per_cm2": {"Sr": 5.44, "Te": 1.81}, "method": "Learned potentials made this structure. NEP89 quenched the two films, and PET-MAD relaxed them, and then, with every mass set to 25 u, melted the middle of the stack at 5000 K, held it at 3200 K for 4.5 ps, cooled it to 1400 K in 9 ps and then to 100 K, and relaxed it. r²SCAN at 500 eV (PAW, Γ point, dipole correction) then relaxed it for up to 12 steps, towards 0.12 eV/Å. Atoms tagged 0 stayed where the potentials put them, and those tagged 2 moved as one body. The undoped stacks' and crystalline oxides' values were calculated beforehand in the DFT code, with the same PAW files. A threshold shift is the vacuum step of a blank, which is the same stack with a layer of HfO₂, less this stack's.", "check_against_measurements": "This method missed its check: for six elements, differences between mean shifts were 0.32 V off, where 0.25 was allowed and predicting no change gives 0.44. That supports a large change's direction, and not its size. The other quantities are unchecked. Measured with Sr alone, in other stacks: the most negative of five caps of unknown dose (Kirsch et al., Applied Physics Letters, 2008), whose shifts were 0.25 to 0.6 V in size (Sivasubramani et al., VLSI Symposium 2007). No measured shift was compared for Te.", "limits": "There is no silicon channel, gate metal or fixed charge, and the layer was put at the interface by hand. The potentials have no explicit long-range electrostatics. PET-MAD's energies favour large dipoles more than r²SCAN's do, so it probably exaggerates differences between layers. The slab's free faces can set its gap. The melt's height is fixed by an assumed volume for each oxide, which the added thickness mostly repeats.", "note": "This is one small glass. Its step scatters from glass to glass by 0.6 to 1.2 V, depending on the layer, so only the mean of many is a prediction. A state's shares are as the DFT code divides it among the atoms, and another division would give other shares.", "zero_of_the_shifts": "The blank only adds HfO₂ to HfO₂, which should shift nothing, yet its vacuum step lies 0.26 ± 0.05 V from that of the stack with no layer, for an unknown cause. So the zero of these shifts is unsure by about that much, and those from the blank were mostly more negative than the measured ones.", "threshold_shift_of_all_cells_V": {"mean": -1.175, "standard_error": 0.09, "cells": 128, "mean_from_the_stack_with_no_layer": -0.911}, "r2SCAN": {"vacuum_step_hafnia_less_silica_eV": 0.237, "slab_gap_eV": 3.855, "highest_filled_state_shares": {"O": 0.95, "Si": 0.0, "Hf": 0.05, "Sr": 0.0, "Te": 0.0}, "lowest_empty_state_shares": {"O": 0.64, "Si": 0.19, "Hf": 0.03, "Sr": 0.02, "Te": 0.12}, "threshold_shift_V": -1.652, "largest_force_left_eV_per_angstrom": 0.11, "dopants": {"Sr": {"effective_coordination_number": 5.19, "oxygen_bond_angstrom": 2.531, "share_of_its_oxygens_on_Si": 0.31, "share_of_its_oxygens_on_Hf": 0.73}, "Te": {"effective_coordination_number": 3.08, "oxygen_bond_angstrom": 1.905, "share_of_its_oxygens_on_Si": 0.29, "share_of_its_oxygens_on_Hf": 0.43}}, "Si_O_Si_bridges": 43, "oxygens_on_one_Si": 10, "O_O_bonds": 0}, "structure_from_the_learned_potentials": {"cell_angstrom": [10.5, 10.5, 29.0], "elements": "O O O O O Si Si O Si Si Si O Si Si O O O Si O Si Si O O Si Si Si O O O O O Si O O O O O O O O Si O O O Si O O O O O O O O Si O O O Si Si O Si Si Si O Si O Si O O O O O Hf O O O Hf O Hf O O O O O O O Hf O O O Hf Hf O O O O Hf O O O O O O Hf Hf O Hf O Hf O O Hf O O Hf Hf O O Hf O Hf O Hf O Hf O Hf O O Hf O Hf O O Hf O O O O O O O Hf Hf Sr Sr Te O Sr O O Te Sr O O Sr Sr O O O O O", "tags": "101011000000111100101101001100010011001110100001010111001011010010110110211222221212112212212221212111111112222111222112211211122212121221211211111111111111111111", "positions_angstrom": [[10.044, 7.254, 10.244], [6.463, 9.793, 5.088], [7.807, 8.573, 13.36], [7.145, 3.904, 5.469], [4.205, 8.771, 11.161], [9.28, 0.764, 8.812], [5.062, 9.721, 5.926], [4.737, 3.018, 6.012], [2.286, 0.317, 6.006], [1.471, 7.931, 7.275], [6.609, 5.971, 8.361], [3.157, 4.156, 7.742], [1.558, 6.344, 13.363], [0.321, 5.862, 10.568], [1.321, 8.302, 8.861], [4.784, 6.106, 11.57], [5.326, 6.929, 7.987], [5.747, 4.28, 6.204], [0.805, 9.269, 11.474], [3.699, 2.698, 7.202], [0.303, 8.765, 10.07], [2.767, 7.214, 12.756], [3.79, 0.089, 5.37], [4.241, 7.511, 12.192], [8.681, 3.822, 6.037], [6.807, 9.943, 8.356], [9.727, 9.882, 9.501], [5.215, 7.994, 13.418], [4.597, 8.189, 5.816], [6.177, 4.528, 7.755], [0.676, 4.201, 8.381], [4.254, 2.392, 9.974], [8.748, 3.639, 7.657], [8.982, 10.395, 5.149], [0.695, 7.676, 17.776], [9.674, 4.693, 10.239], [1.889, 9.407, 6.718], [8.011, 6.479, 7.641], [9.697, 2.158, 9.596], [7.658, 0.799, 8.72], [2.156, 4.243, 9.043], [4.516, 2.015, 8.421], [4.502, 4.153, 15.191], [9.978, 0.842, 7.365], [9.97, 1.032, 5.749], [5.452, 10.163, 7.465], [8.366, 7.775, 5.326], [2.716, 3.037, 10.018], [2.732, 6.909, 7.023], [8.94, 0.628, 13.639], [0.962, 0.732, 5.142], [1.01, 0.321, 14.327], [4.493, 0.959, 10.705], [1.283, 0.957, 15.834], [9.45, 2.54, 5.39], [2.49, 1.681, 6.879], [6.757, 5.764, 9.947], [7.912, 9.303, 5.667], [5.237, 10.021, 10.971], [6.261, 9.468, 9.803], [9.066, 6.73, 6.381], [5.883, 4.98, 11.12], [4.341, 6.862, 6.677], [4.889, 5.607, 5.772], [6.362, 9.227, 13.614], [9.337, 5.275, 5.699], [9.759, 3.653, 8.938], [6.039, 10.267, 12.356], [0.046, 7.358, 6.711], [1.836, 5.556, 9.992], [0.467, 5.898, 12.191], [7.828, 9.237, 7.301], [9.587, 9.352, 22.372], [1.708, 6.027, 19.791], [4.215, 5.973, 20.262], [0.2, 0.602, 22.092], [6.919, 7.602, 23.463], [5.767, 2.352, 23.902], [4.328, 2.35, 22.382], [2.959, 9.344, 23.844], [9.352, 8.956, 19.919], [0.515, 5.853, 23.908], [4.133, 4.594, 18.148], [5.768, 5.856, 23.902], [3.794, 2.413, 20.191], [9.391, 2.521, 20.272], [6.92, 4.103, 23.468], [2.958, 5.847, 23.856], [4.251, 9.378, 20.333], [0.201, 4.101, 22.095], [9.584, 2.353, 22.375], [5.336, 6.306, 18.277], [2.922, 0.601, 21.897], [5.448, 4.1, 22.086], [2.959, 2.343, 23.861], [6.653, 5.053, 16.807], [9.586, 5.853, 22.371], [6.733, 2.485, 19.051], [0.516, 2.35, 23.912], [0.333, 5.201, 16.508], [9.274, 0.477, 18.158], [9.595, 9.164, 15.572], [9.09, 3.955, 18.073], [1.173, 3.8, 15.292], [0.171, 5.631, 18.592], [6.846, 5.602, 19.555], [10.017, 7.272, 16.057], [5.449, 7.599, 22.077], [4.33, 5.848, 22.382], [2.925, 7.588, 21.896], [8.206, 2.356, 23.84], [2.88, 7.691, 19.849], [6.534, 8.082, 18.75], [9.921, 3.784, 14.446], [1.668, 7.598, 23.481], [1.666, 4.097, 23.488], [8.175, 4.102, 21.883], [4.953, 6.856, 16.204], [8.604, 4.381, 16.088], [8.175, 0.606, 21.883], [6.916, 0.603, 23.465], [9.439, 5.722, 20.213], [10.312, 2.213, 18.535], [8.206, 9.353, 23.833], [2.995, 4.283, 19.719], [1.734, 9.31, 19.834], [0.293, 9.609, 18.51], [2.923, 4.09, 21.904], [0.516, 9.35, 23.909], [4.332, 9.349, 22.374], [0.726, 7.238, 14.42], [1.668, 0.598, 23.483], [2.072, 4.982, 14.026], [0.203, 7.603, 22.087], [7.836, 3.867, 19.776], [5.768, 9.352, 23.895], [8.207, 5.856, 23.835], [1.236, 3.795, 18.724], [8.177, 7.6, 21.88], [0.076, 1.998, 16.379], [3.83, 7.652, 18.185], [5.446, 0.602, 22.08], [3.166, 0.516, 19.662], [8.123, 7.327, 19.597], [5.075, 2.684, 17.081], [8.196, 2.729, 13.021], [10.092, 9.667, 13.628], [4.343, 0.511, 18.09], [4.064, 9.213, 16.379], [2.396, 2.131, 15.592], [6.93, 4.658, 12.279], [5.716, 5.517, 15.12], [8.5, 6.486, 12.669], [8.607, 6.148, 15.113], [5.196, 3.587, 10.578], [8.089, 0.569, 15.974], [6.83, 0.144, 19.703], [8.941, 6.71, 17.816], [1.28, 1.04, 19.051], [7.532, 2.899, 15.403], [1.556, 10.204, 16.809], [6.094, 9.938, 15.027]]}, "structure_after_r2SCAN": {"cell_angstrom": [10.5, 10.5, 29.0], "elements": "O O O O O Si Si O Si Si Si O Si Si O O O Si O Si Si O O Si Si Si O O O O O Si O O O O O O O O Si O O O Si O O O O O O O O Si O O O Si Si O Si Si Si O Si O Si O O O O O Hf O O O Hf O Hf O O O O O O O Hf O O O Hf Hf O O O O Hf O O O O O O Hf Hf O Hf O Hf O O Hf O O Hf Hf O O Hf O Hf O Hf O Hf O Hf O O Hf O Hf O O Hf O O O O O O O Hf Hf Sr Sr Te O Sr O O Te Sr O O Sr Sr O O O O O", "tags": "101011000000111100101101001100010011001110100001010111001011010010110110211222221212112212212221212111111112222111222112211211122212121221211211111111111111111111", "positions_angstrom": [[10.152, 7.267, 10.358], [6.463, 9.793, 5.088], [7.58, 8.199, 13.219], [7.145, 3.904, 5.469], [4.271, 8.557, 11.088], [9.294, 0.761, 8.819], [5.062, 9.721, 5.926], [4.737, 3.018, 6.012], [2.286, 0.317, 6.006], [1.471, 7.931, 7.275], [6.609, 5.971, 8.361], [3.157, 4.156, 7.742], [1.75, 5.889, 13.273], [0.368, 5.818, 10.598], [1.34, 8.302, 8.86], [5.08, 5.967, 11.75], [5.326, 6.929, 7.987], [5.747, 4.28, 6.204], [0.894, 9.37, 11.432], [3.699, 2.698, 7.202], [0.344, 8.768, 10.066], [2.791, 6.838, 12.476], [3.79, 0.089, 5.37], [4.282, 7.33, 12.178], [8.681, 3.822, 6.037], [6.807, 9.943, 8.356], [9.758, 9.876, 9.505], [4.954, 7.972, 13.514], [4.597, 8.189, 5.816], [6.177, 4.528, 7.755], [0.676, 4.201, 8.381], [4.204, 2.291, 9.98], [8.748, 3.639, 7.657], [8.982, 10.395, 5.149], [0.898, 7.025, 17.613], [9.664, 4.736, 10.19], [1.889, 9.407, 6.718], [8.011, 6.479, 7.641], [9.701, 2.161, 9.598], [7.671, 0.79, 8.733], [2.156, 4.194, 9.046], [4.516, 2.015, 8.421], [4.754, 3.472, 14.887], [9.978, 0.842, 7.365], [9.97, 1.032, 5.749], [5.452, 10.163, 7.465], [8.366, 7.775, 5.326], [2.658, 2.935, 9.979], [2.732, 6.909, 7.023], [9.285, 0.096, 13.333], [0.962, 0.732, 5.142], [1.335, -0.313, 14.088], [4.452, 0.827, 10.659], [1.558, 0.32, 15.625], [9.45, 2.54, 5.39], [2.49, 1.681, 6.879], [6.78, 5.683, 9.926], [7.912, 9.303, 5.667], [5.216, 9.891, 10.964], [6.283, 9.43, 9.787], [9.066, 6.73, 6.381], [5.996, 4.777, 11.092], [4.341, 6.862, 6.677], [4.889, 5.607, 5.772], [6.282, 9.025, 13.59], [9.337, 5.275, 5.699], [9.756, 3.662, 8.936], [5.987, 10.129, 12.36], [0.046, 7.358, 6.711], [1.867, 5.515, 9.985], [0.48, 5.681, 12.206], [7.828, 9.237, 7.301], [9.819, 8.607, 22.131], [1.969, 5.294, 19.544], [4.467, 5.239, 20.004], [0.432, -0.143, 21.852], [7.15, 6.857, 23.222], [5.999, 1.607, 23.662], [4.56, 1.605, 22.142], [3.191, 8.599, 23.604], [9.563, 8.241, 19.686], [0.747, 5.108, 23.667], [4.41, 3.823, 17.891], [6.0, 5.11, 23.662], [4.039, 1.68, 19.967], [9.635, 1.803, 20.024], [7.151, 3.358, 23.227], [3.19, 5.102, 23.615], [4.493, 8.64, 20.09], [0.432, 3.355, 21.855], [9.816, 1.607, 22.134], [5.555, 5.58, 18.05], [3.154, -0.144, 21.656], [5.679, 3.355, 21.846], [3.191, 1.598, 23.62], [6.903, 4.464, 16.522], [9.818, 5.107, 22.13], [6.991, 1.758, 18.754], [0.747, 1.604, 23.671], [0.598, 4.532, 16.272], [9.52, -0.194, 17.922], [9.79, 8.573, 15.334], [9.335, 3.253, 17.827], [1.446, 3.192, 15.028], [0.43, 4.916, 18.363], [7.092, 4.868, 19.299], [10.262, 6.731, 15.886], [5.681, 6.853, 21.836], [4.562, 5.103, 22.141], [3.157, 6.843, 21.656], [8.438, 1.611, 23.599], [3.11, 6.972, 19.619], [6.783, 7.335, 18.494], [10.208, 3.152, 14.209], [1.899, 6.852, 23.241], [1.898, 3.352, 23.247], [8.407, 3.357, 21.642], [5.081, 6.144, 15.949], [8.881, 3.841, 15.878], [8.407, -0.139, 21.642], [7.148, -0.142, 23.225], [9.683, 4.988, 19.968], [10.569, 1.531, 18.3], [8.438, 8.608, 23.592], [3.265, 3.544, 19.462], [1.972, 8.599, 19.636], [0.51, 8.939, 18.348], [3.155, 3.345, 21.663], [0.748, 8.605, 23.669], [4.564, 8.604, 22.133], [1.204, 6.754, 14.494], [1.9, -0.147, 23.243], [2.268, 4.443, 13.712], [0.435, 6.858, 21.847], [8.073, 3.126, 19.531], [5.999, 8.607, 23.655], [8.439, 5.111, 23.594], [1.501, 3.08, 18.467], [8.409, 6.855, 21.64], [0.334, 1.334, 16.128], [4.059, 6.926, 17.957], [5.677, -0.143, 21.84], [3.395, -0.207, 19.451], [8.355, 6.579, 19.362], [5.287, 1.881, 16.719], [8.425, 2.237, 12.81], [10.417, 9.145, 13.364], [4.542, -0.207, 17.869], [4.197, 8.521, 16.167], [2.666, 1.499, 15.379], [7.124, 4.232, 12.063], [5.917, 4.869, 14.88], [8.455, 6.211, 12.578], [8.929, 5.593, 14.851], [5.113, 3.52, 10.535], [8.411, 0.05, 15.748], [7.035, -0.597, 19.432], [9.183, 5.952, 17.562], [1.507, 0.335, 18.851], [7.808, 2.374, 15.142], [1.789, 9.549, 16.581], [6.189, 9.735, 15.022]]}, "run_times": ["melt and quench of 2 cells with the learned potential PET-MAD, 64 runs (162 atoms): 2,706 to 5,179 s each on 4 vCPUs (AMD EPYC, Intel Xeon).", "r²SCAN relaxation, 128 runs (162 atoms): 121 to 1,333 s each on 16 vCPUs (AMD EPYC, Intel Xeon).", "HSE06 single point, 4 runs (162 atoms): 609 to 1,243 s each on 16 vCPUs (AMD EPYC, Intel Xeon)."]}